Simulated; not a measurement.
{"fragment": "Ir(cyclo[C(CH2)CHCHCHCH])", "formula": "IrC6H6", "face": "Ir(100)", "about": "Part of a network of reactions for the thermal atomic layer deposition of Ir on itself. The slab was cut from the crystal at rev-vdW-DF2's lattice (a = 3.859 Å), and is 7.7 Å thick, with its lowest 60% of atoms held. In rev-vdW-DF2 its surface energy is 22% above that of the lowest face that was tried, (111). In rev-vdW-DF2's tests of this slab with Cl, CO and an adatom, a finer k-mesh than the energies' moved an energy of adsorption by up to 0.009 eV (0.5%), a wider cell (where the site was the same) by 0.02 eV (0.9%), and more held layers by 0.06 eV (3.3%), where the percentages are of those energies' mean size. This face is as it was cut. A real clean Ir(100) takes on a denser, nearly hexagonal top layer, which many adsorbates undo, and which wasn't calculated.", "method": "Plane-wave PAW DFT. rev-vdW-DF2 made the structures and vibrations, from starts that learned potentials proposed, and r²SCAN+rVV10, optB88-vdW and RPBE are single points on those structures. optB88-vdW is close kin to rev-vdW-DF2, so their agreement shows little, and RPBE has no dispersion, so it binds large fragments too weakly. A star marks what is adsorbed. Each fragment is alone in its cell on a clean face, where a film that grows is crowded and rough. Energies are electronic, with no zero-point energy unless they say so. The slab is Ir80, with its lowest 48 atoms held, in a cell of 1.19 nm² by 25 Å, with a dipole correction. Its k-mesh is 2×2 shifted for structures and 3×3 shifted for energies, which are extrapolated from a Gaussian smearing of 0.2 eV. Each energy had a search for lower electronic states. rev-vdW-DF2's also tested for a magnet, and the other methods have spin only where it found one. Free molecules and solids were relaxed in rev-vdW-DF2 too, in cells and meshes of their own, and each method has one cutoff for them and the slab. Atoms count as bonded within 1.22 times the sum of their covalent radii plus 0.1 Å, and hollows of different stacking aren't told apart. Wavenumbers are with the slab held still, so by the reduced mass the stretch of a bond to one of its atoms is too low, by up to about half where that atom is much the lighter.", "search": "The learned potential PET-MAD relaxed 112 starts, which were made by docking it at random sites. It then tried 96 changes to the lowest. Another learned potential relaxed 144 more starts. DFT relaxed 3 of the proposed structures.", "known_errors": ["Against 9 binding energies of H, O and small molecules on Ru, Rh and Ir, derived from measurements, the mean absolute error was 0.33 eV (29% of the mean size) in rev-vdW-DF2, 0.49 (43%) in r²SCAN+rVV10, 0.33 (29%) in optB88-vdW and 0.29 (25%) in RPBE. In rev-vdW-DF2, all of them were too strong. RPBE's error is mostly that of NH₃ and two alkanes, which it binds too weakly or not at all. In rev-vdW-DF2, 7 differences between them of over 0.2 eV (0.61 on average) were 25% off, and 100% had the right sign. So rev-vdW-DF2 missed our pass mark (0.2 eV and 25%, with differences under 50% off and 85% right in sign). Trends between faces are barely tested. No measured case had a halogen, a precursor or a large ligand, or was on Mo or a compound.", "In all 26 whole reactions that were checked against tabulated enthalpies (of metal halides, carbonyls and RuO₄), all four methods put the way from the gaseous precursor to the film too far uphill, by a mean 1.6 to 1.9 eV a molecule (47% to 57% of the mean size). Their spread doesn't show this error, and how it's shared among the steps is unknown.", "A random 75 early fragments were searched again, about three times as hard and from another seed. In rev-vdW-DF2 that found a state over 0.1 eV lower (3% of a mean formation energy) in 6 of them, by at most 0.8 eV. The larger ones among them had had about 50 to 65 starts on PET-MAD, where later ones have 112."], "first_starts_that_became_something_else_on_PET-MAD": {"Ir(cyclo[C(CH2)CCHCHCH])* + H*": 1, "Ir(CH2CCHCHCCH)* + H*": 1, "Ir(cyclo[C(CH2)CHCCHCH])* + H*": 1, "Ir(cyclo[CCH2CHCHCHCH])*": 1}, "formation_energy_eV": {"reaction": "Ir(solid) + 6 CH4(g) → Ir(cyclo[C(CH2)CHCHCHCH])* + 9 H2(g)", "rev-vdW-DF2": 4.33, "r²SCAN+rVV10": 4.82, "optB88-vdW": 4.4, "RPBE": 6.5, "range": "2.17 eV, 43% of their mean size (0.49 eV without RPBE)", "signs": "agree"}, "in_rev-vdW-DF2": {"bonded": "Ir to 4 Ir; C to 1 Ir (×5)", "bonds_to_the_slab_Å": {"Ir1–Ir(s)": [2.51, 2.52, 2.52, 2.69], "C5–Ir(s)": [2.19], "C6–Ir(s)": [2.15], "C8–Ir(s)": [2.25], "C10–Ir(s)": [2.25], "C12–Ir(s)": [2.15]}, "own_bonds_Å": {"Ir1–C2": 2.07, "C2–C5": 1.5, "C5–C6": 1.51, "C6–C8": 1.48, "C8–C10": 1.43, "C5–C12": 1.51, "C10–C12": 1.48}, "bader_charge_e": -0.18, "bader_charges_e": {"Ir1": 0.07, "C2": -0.15, "C5": -0.07, "C6": -0.09, "C8": -0.09, "C10": -0.09, "C12": -0.09}, "work_function_eV": {"clean": 5.81, "with_it": 4.71}, "d_band_centre_of_the_bonded_atoms_when_clean_eV": -2.02, "largest_move_of_a_slab_atom_Å": 0.16, "wavenumbers_cm-1": "93 108 108 132 149 176 325 332 370 417 517 588 609 610 673 740 779 798 840 899 901 938 953 990 993 1037 1081 1168 1201 1274 1285 1340 1363 2907 2972 3017 3018 3094 3105", "poses_and_their_eV_above_it_on_the_structures_mesh": [["Ir to 4 Ir; C to 1 Ir (×5)", 0.0], ["Ir to 4 Ir; C to 1 Ir (×4)", 0.23], ["Ir to 4 Ir; C to 1 Ir (×4)", 0.27]], "structure_Å": "Ir1 0.00 0.00 1.69; C2 -1.13 -1.13 3.00; H3 -1.71 -0.43 3.62; H4 -0.43 -1.72 3.62; C5 -1.99 -1.99 2.12; C6 -1.76 -3.48 2.06; H7 -0.95 -3.88 2.68; C8 -3.10 -4.11 2.16; H9 -3.24 -5.12 2.55; C10 -4.11 -3.10 2.16; H11 -5.12 -3.24 2.56; C12 -3.48 -1.76 2.06; H13 -3.89 -0.95 2.68; Ir(s) -1.25 1.47 0.07; Ir(s) -1.37 -1.37 0.11; Ir(s) 1.50 1.50 0.04; Ir(s) 1.47 -1.25 0.07; Ir(s) -1.29 -4.03 0.04; Ir(s) -4.06 -4.06 0.12; Ir(s) -4.03 -1.29 0.04"}, "notes_on_the_results": {"doubts": ["It has a ring that lies on the slab, and holds its Ir by only one carbon, so it's well on the way to splitting."]}, "run_times": ["a search for a fragment's poses with the learned potential PET-MAD (93 atoms): 607 s on 16 vCPUs (AMD EPYC).", "relaxations with a learned potential, and not DFT (93 atoms): 26 s on one shared H100.", "rev-vdW-DF2 relaxation of a slab, 4 runs (80 to 93 atoms): 58 to 332 s each on 16 vCPUs (AMD EPYC, Intel Xeon).", "rev-vdW-DF2 single point on a slab, with a search for lower electronic states, 3 runs (80 to 93 atoms): 29 to 641 s each on 16 vCPUs (AMD EPYC).", "r²SCAN+rVV10 single point on a slab, with a search for lower electronic states, 2 runs (80 to 93 atoms): 193 to 245 s each on 16 vCPUs (AMD EPYC, Intel Xeon).", "optB88-vdW single point on a slab, with a search for lower electronic states, 2 runs (80 to 93 atoms): 49 to 186 s each on 16 vCPUs (AMD EPYC, Intel Xeon).", "RPBE single point on a slab, with a search for lower electronic states, 2 runs (80 to 93 atoms): 56 to 79 s each on 16 vCPUs (AMD EPYC).", "rev-vdW-DF2 force constants of an adsorbate by finite differences in the DFT code, 3 runs (93 atoms): 997 to 1,131 s each on 16 vCPUs (Intel Xeon)."]}